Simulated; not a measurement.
{"material": "amorphous Si₀.₆Ho₀.₄O₁.₈ on monolayer MoTe₂", "family": "amorphous insulators on monolayer channels", "design": {"channel": "MoTe2", "host": "Si", "guest": "Ho", "share": 0.4, "nitrogen": 0}, "what": "one periodic stack of amorphous Si₀.₆Ho₀.₄O₁.₈ and monolayer MoTe₂, with two interfaces", "formula": "Ho22Mo12H8O103Si33Te24", "method": "A stack is periodic, with one perfect trigonal prismatic sheet of 12 formula units between the two faces of a film of the insulator. The film was melted and quenched alone by the learned potential PET-MAD, with every mass set to 25 u, and four hydrogens on each face, which extra anions balance (two H₂O in an oxide). Restraints kept it within 21 Å, the anions apart, and each hydrogen on an anion near its face. That potential, with D3's dispersion, laid the sheet on the film and set the stack's height. Then r²SCAN+rVV10 relaxed its atoms for up to about eight steps at Γ, and r²SCAN at one other k-point lined up the sheet and the film's middle by the potentials at their atoms. The insulator's edges are medians over 6 cells of the glass alone, which PET-MAD quenched and r²SCAN relaxed. They are from PBE0 with 1/ε∞ of exact exchange, in one snapshot of PET-MAD's zero-point and 300 K vibrations. The sheet is cut from the 2H crystal, as r²SCAN+rVV10 relaxes that. Its edges are the free sheet's in HSE06, each moved as spin–orbit coupling moves r²SCAN's. The code is our DFT code, but for the crystal, the spin–orbit shifts and the glass's ε∞, which are VASP's.", "check_against_measurements": {"summary": "This method failed its check, against 20 barriers for holes by photoemission on MoS₂ and WS₂ of one or more layers. A change of insulator was 1.31 eV off (root mean square), where 0.5 was allowed and predicting no change gives 1.28. The values were 1.0 eV off, and the worst, one each of TiO₂ and ZnO, 2.5 eV. Three changes of channel on silica were 0.95 eV off, against 0.57. Six conduction edges by internal photoemission were from 0.4 eV too low to 1.4 eV too high. These figures are from before hydrogen was tethered to the anions in the melt. The channel's gap, which the barrier for electrons subtracts, is unchecked, as are the density, the permittivity and the bonds.", "properties": {}}, "known_limit": "Where our DFT code holds a lanthanide's 4f shell in the core, it uses pslibrary's PAW files with an added f projector. That projector was set by agreement with VASP, so a repeat in VASP isn't wholly independent.", "caveats": ["The barriers rest on the dipoles of the film's faces, which the potential and the assumed amount of hydrogen set, and the standard errors leave that out. The potential feels no long-range field, and nothing keeps a film unpolarised. So a stack's barriers are for the film's middle, between faces whose own can differ by 2 eV. An insulator that is grown on a sheet may meet it quite differently, and its screening of the sheet's gap isn't included.", "A stack has a gap if r²SCAN gives it over 0.3 eV at its one k-point. The others are averaged in, and the mean is unsound if they are the majority.", "The learned potential treated Ho as Y. DFT has Ho with its 4f shell in the core, so the edges leave out any 4f levels.", "By our own rule, a cell is partly crystallised if its cations' strongest Bragg peak is over half a perfect crystal's. Glassy ones have 0.15 to 0.4 of it, and some lie between.", "The hybrid's gaps of these glasses can miss those of real films by about 2 eV either way. Silica's is 9.9 eV against a measured 8.9 (Afanas'ev and Stesmans, 2000).", "The quick quench leaves defects in some films, such as molecules of water, or silicon with under four anions."], "against_photoemission": "This very pair wasn't compared. In the check's SiO₂ on multilayer MoTe₂, the insulator's conduction edge over the channel's valence edge is 0.28 eV below one group's measured value. This design may miss by another amount.", "this_stack": {"electron_barrier_ev": 2.905, "hole_barrier_ev": 3.436, "r2scan_gap_at_one_k_point_ev": 1.517}, "mean_of_all_stacks": {"electron_barrier_ev": 2.459, "hole_barrier_ev": 3.882, "percent_with_a_gap": 93.75}, "partly_crystallised": false, "strongest_bragg_peak_of_the_cations": 0.149, "closest_pair_across_without_hydrogen": {"atoms": "Te–O", "angstrom": 3.19}, "hydrogens_on_no_anion": 0, "oxygens_with_two_or_more_hydrogens": 1, "silicons_with_under_four_anions": 0, "quench_ps": 14.7, "structure_from_learned_potential": {"lattice_angstrom": [[12.271, 0.0, 0.0], [-6.135, 10.627, 0.0], [0.0, 0.0, 26.724]], "sites_fractional": [["Mo", 0.185, 0.6815, 0.0577], ["Te", 0.8495, 0.3487, 0.9886], ["Te", 0.8503, 0.347, 0.1235], ["Mo", 0.3511, 0.0151, 0.0568], ["Te", 0.0151, 0.6785, 0.9917], ["Te", 0.0168, 0.6815, 0.1242], ["Mo", 0.186, 0.1822, 0.0548], ["Te", 0.8509, 0.8479, 0.9893], ["Te", 0.8507, 0.8485, 0.1236], ["Mo", 0.3492, 0.513, 0.0565], ["Te", 0.0167, 0.1813, 0.988], ["Te", 0.0209, 0.1845, 0.1202], ["Mo", 0.5184, 0.8487, 0.0578], ["Te", 0.1846, 0.5162, 0.9892], ["Te", 0.1832, 0.5137, 0.124], ["Mo", 0.5162, 0.3479, 0.0562], ["Te", 0.1842, 0.0132, 0.9888], ["Te", 0.1841, 0.0159, 0.1233], ["Mo", 0.6842, 0.6811, 0.0567], ["Te", 0.3515, 0.3487, 0.9877], ["Te", 0.3495, 0.3469, 0.1236], ["Mo", 0.8503, 0.0149, 0.0559], ["Te", 0.5165, 0.6817, 0.9904], ["Te", 0.5162, 0.6793, 0.1238], ["Mo", 0.6835, 0.1825, 0.0557], ["Te", 0.3533, 0.8482, 0.9911], ["Te", 0.3511, 0.8488, 0.1249], ["Mo", 0.8484, 0.513, 0.0575], ["Te", 0.516, 0.1811, 0.9884], ["Te", 0.5174, 0.1822, 0.1234], ["Mo", 0.0173, 0.8487, 0.0569], ["Te", 0.6837, 0.5137, 0.9894], ["Te", 0.6822, 0.5139, 0.1241], ["Mo", 0.0172, 0.35, 0.0554], ["Te", 0.683, 0.0143, 0.9892], ["Te", 0.685, 0.0182, 0.1231], ["O", 0.9497, 0.5539, 0.8349], ["O", 0.49, 0.323, 0.8608], ["Si", 0.0262, 0.1891, 0.8283], ["O", 0.9262, 0.9365, 0.2949], ["Ho", 0.4285, 0.4734, 0.4411], ["Ho", 0.7208, 0.3139, 0.55], ["O", 0.2666, 0.6641, 0.2954], ["O", 0.5329, 0.4714, 0.5089], ["Si", 0.954, 0.3762, 0.4911], ["Si", 0.4666, 0.2484, 0.6338], ["O", 0.8049, 0.0204, 0.4298], ["Si", 0.0315, 0.9542, 0.3377], ["Ho", 0.0231, 0.9187, 0.7667], ["O", 0.0249, 0.3143, 0.8088], ["O", 0.6841, 0.3783, 0.4777], ["O", 0.3679, 0.302, 0.7414], ["O", 0.9196, 0.5579, 0.6839], ["Si", 0.8325, 0.9915, 0.8078], ["O", 0.4242, 0.0959, 0.492], ["O", 0.1392, 0.8191, 0.4554], ["O", 0.7131, 0.8449, 0.6404], ["O", 0.4152, 0.6336, 0.4044], ["Ho", 0.4342, 0.5797, 0.7309], ["Ho", 0.1085, 0.8999, 0.6181], ["O", 0.6344, 0.5214, 0.423], ["O", 0.6995, 0.4543, 0.8004], ["O", 0.0319, 0.0252, 0.6205], ["Ho", 0.5691, 0.9278, 0.2759], ["O", 0.8009, 0.9533, 0.5484], ["O", 0.4316, 0.3534, 0.617], ["O", 0.7514, 0.7179, 0.5731], ["O", 0.5583, 0.8455, 0.4628], ["O", 0.5587, 0.7642, 0.3081], ["Si", 0.2489, 0.8211, 0.4233], ["O", 0.4351, 0.8546, 0.6533], ["O", 0.5685, 0.7656, 0.5627], ["O", 0.6037, 0.0896, 0.4412], ["O", 0.8736, 0.5837, 0.3761], ["O", 0.8304, 0.3172, 0.3662], ["O", 0.0102, 0.0336, 0.3828], ["O", 0.2398, 0.4062, 0.2927], ["Ho", 0.3515, 0.3522, 0.8178], ["O", 0.222, 0.2803, 0.5583], ["Si", 0.923, 0.6705, 0.3258], ["Ho", 0.6941, 0.3899, 0.3881], ["O", 0.2673, 0.5753, 0.6889], ["O", 0.887, 0.0609, 0.2221], ["Si", 0.7698, 0.7923, 0.6841], ["O", 0.4476, 0.7549, 0.7435], ["O", 0.3364, 0.7058, 0.5713], ["O", 0.9747, 0.7276, 0.573], ["O", 0.6545, 0.7009, 0.7208], ["Si", 0.8216, 0.429, 0.8161], ["O", 0.8403, 0.7174, 0.6642], ["O", 0.3825, 0.2551, 0.2963], ["O", 0.9742, 0.09, 0.7777], ["Ho", 0.6898, 0.0178, 0.5003], ["O", 0.4871, 0.1862, 0.5814], ["O", 0.2585, 0.4448, 0.7759], ["O", 0.7288, 0.3332, 0.8611], ["O", 0.9404, 0.4588, 0.5337], ["Ho", 0.993, 0.1161, 0.6845], ["O", 0.1092, 0.5417, 0.7696], ["O", 0.3579, 0.9669, 0.4064], ["O", 0.548, 0.1959, 0.7953], ["Si", 0.2958, 0.1621, 0.7197], ["Si", 0.9087, 0.0613, 0.2832], ["Si", 0.5997, 0.3171, 0.8333], ["O", 0.1443, 0.0943, 0.7165], ["O", 0.3447, 0.1403, 0.6652], ["O", 0.6666, 0.8539, 0.2206], ["O", 0.714, 0.9814, 0.7808], ["Si", 0.3481, 0.8229, 0.6039], ["O", 0.6676, 0.6756, 0.8814], ["O", 0.9308, 0.1779, 0.615], ["O", 0.5052, 0.5443, 0.7999], ["Si", 0.7146, 0.8253, 0.579], ["O", 0.8423, 0.3626, 0.7698], ["O", 0.0688, 0.3515, 0.7097], ["O", 0.5917, 0.3024, 0.6659], ["O", 0.7475, 0.1337, 0.6782], ["O", 0.8338, 0.3307, 0.6221], ["Si", 0.0976, 0.6083, 0.82], ["Ho", 0.3871, 0.5895, 0.3227], ["O", 0.1697, 0.5841, 0.8656], ["Si", 0.1476, 0.6438, 0.3264], ["Ho", 0.7064, 0.6519, 0.7963], ["O", 0.7763, 0.0358, 0.3067], ["O", 0.4004, 0.6148, 0.4958], ["Si", 0.2156, 0.8787, 0.8414], ["O", 0.7966, 0.6175, 0.4994], ["O", 0.229, 0.3153, 0.4257], ["O", 0.6155, 0.3988, 0.3206], ["O", 0.0255, 0.1291, 0.4693], ["O", 0.9895, 0.8118, 0.3565], ["Si", 0.4255, 0.6505, 0.5555], ["Ho", 0.7666, 0.3444, 0.6967], ["O", 0.887, 0.6966, 0.7588], ["O", 0.235, 0.3603, 0.6503], ["Ho", 0.5981, 0.9396, 0.7146], ["Ho", 0.0278, 0.1276, 0.5583], ["Si", 0.8246, 0.6433, 0.5613], ["Ho", 0.9946, 0.5554, 0.6046], ["Si", 0.4892, 0.4016, 0.31], ["Si", 0.1169, 0.4118, 0.7666], ["O", 0.1794, 0.0373, 0.3259], ["O", 0.0987, 0.4647, 0.6182], ["O", 0.0786, 0.4991, 0.3495], ["O", 0.0701, 0.8147, 0.6993], ["Ho", 0.2896, 0.7601, 0.7143], ["Ho", 0.7322, 0.1102, 0.3756], ["Si", 0.9746, 0.3945, 0.3856], ["O", 0.0347, 0.1827, 0.2991], ["O", 0.7008, 0.1212, 0.5758], ["O", 0.7771, 0.5058, 0.5842], ["Si", 0.3807, 0.0585, 0.5499], ["O", 0.9075, 0.8764, 0.4574], ["O", 0.4159, 0.4247, 0.3583], ["O", 0.3648, 0.9758, 0.834], ["O", 0.2063, 0.7754, 0.626], ["Si", 0.0927, 0.2752, 0.447], ["O", 0.4037, 0.9426, 0.5654], ["Ho", 0.6816, 0.7129, 0.269], ["Si", 0.4286, 0.7242, 0.4514], ["O", 0.4565, 0.9801, 0.7429], ["Si", 0.427, 0.0583, 0.783], ["O", 0.8235, 0.6677, 0.2877], ["O", 0.5162, 0.5241, 0.2753], ["O", 0.1201, 0.9273, 0.8338], ["O", 0.0119, 0.2845, 0.3991], ["O", 0.8353, 0.8618, 0.8146], ["O", 0.2406, 0.0217, 0.5631], ["O", 0.1604, 0.222, 0.8478], ["Ho", 0.9465, 0.7307, 0.4399], ["O", 0.3991, 0.9603, 0.261], ["O", 0.1932, 0.7473, 0.3711], ["O", 0.0763, 0.3529, 0.4931], ["O", 0.1988, 0.8138, 0.8968], ["Si", 0.9262, 0.0029, 0.4345], ["Ho", 0.4004, 0.0858, 0.3247], ["O", 0.8745, 0.9199, 0.7108], ["Si", 0.6567, 0.4951, 0.4809], ["O", 0.9742, 0.4565, 0.4393], ["O", 0.4934, 0.2027, 0.3974], ["O", 0.5689, 0.0595, 0.3306], ["O", 0.0361, 0.6582, 0.2986], ["O", 0.3147, 0.7546, 0.4527], ["O", 0.8933, 0.0893, 0.8573], ["O", 0.3104, 0.0705, 0.7606], ["Si", 0.8008, 0.1818, 0.6215], ["Si", 0.3178, 0.3746, 0.5985], ["O", 0.176, 0.757, 0.8018], ["Si", 0.4739, 0.0922, 0.4361], ["Si", 0.1673, 0.4435, 0.6631], ["O", 0.8268, 0.2406, 0.4933], ["Ho", 0.2125, 0.2456, 0.3379], ["Si", 0.9299, 0.6883, 0.7023], ["O", 0.3895, 0.5256, 0.5865], ["H", 0.3253, 0.9022, 0.2426], ["H", 0.1621, 0.3879, 0.277], ["H", 0.7457, 0.9227, 0.2082], ["H", 0.965, 0.1096, 0.2042], ["H", 0.1222, 0.7987, 0.913], ["H", 0.2018, 0.6509, 0.8901], ["H", 0.5797, 0.6516, 0.8824], ["H", 0.7154, 0.7619, 0.8926]]}, "structure_after_r2scan": {"lattice_angstrom": [[12.271, 0.0, 0.0], [-6.135, 10.627, 0.0], [0.0, 0.0, 26.724]], "sites_fractional": [["Mo", 0.2327, 0.693, 0.0566], ["Te", 0.884, 0.362, 0.9846], ["Te", 0.882, 0.358, 0.1261], ["Mo", 0.3679, 0.0107, 0.0559], ["Te", 0.0477, 0.6914, 0.9972], ["Te", 0.0497, 0.6931, 0.1183], ["Mo", 0.2334, 0.1934, 0.0554], ["Te", 0.884, 0.8604, 0.986], ["Te", 0.8827, 0.8605, 0.126], ["Mo", 0.3656, 0.5083, 0.056], ["Te", 0.0504, 0.1945, 0.9936], ["Te", 0.0519, 0.1949, 0.1152], ["Mo", 0.55, 0.8741, 0.056], ["Te", 0.2165, 0.5268, 0.9859], ["Te", 0.2156, 0.5255, 0.1265], ["Mo", 0.549, 0.3756, 0.0556], ["Te", 0.217, 0.0263, 0.9854], ["Te", 0.2177, 0.0273, 0.1263], ["Mo", 0.732, 0.6924, 0.056], ["Te", 0.3827, 0.3596, 0.9849], ["Te", 0.3827, 0.3588, 0.1264], ["Mo", 0.8679, 0.012, 0.0554], ["Te", 0.5484, 0.6909, 0.9955], ["Te", 0.5479, 0.69, 0.1173], ["Mo", 0.732, 0.1951, 0.0542], ["Te", 0.3848, 0.8596, 0.9862], ["Te", 0.3846, 0.86, 0.1264], ["Mo", 0.8661, 0.5095, 0.0568], ["Te", 0.5484, 0.1933, 0.9934], ["Te", 0.5504, 0.1939, 0.1166], ["Mo", 0.0504, 0.8764, 0.0565], ["Te", 0.717, 0.5255, 0.9859], ["Te", 0.715, 0.526, 0.1266], ["Mo", 0.0493, 0.3766, 0.0556], ["Te", 0.7158, 0.0259, 0.9849], ["Te", 0.7159, 0.0303, 0.124], ["O", 0.9502, 0.5545, 0.831], ["O", 0.4871, 0.3089, 0.8543], ["Si", 0.0238, 0.1862, 0.827], ["O", 0.9231, 0.9412, 0.2953], ["Ho", 0.4198, 0.4735, 0.4413], ["Ho", 0.7095, 0.3108, 0.5495], ["O", 0.2574, 0.6623, 0.2971], ["O", 0.5256, 0.4777, 0.5092], ["Si", 0.9426, 0.3751, 0.4917], ["Si", 0.4556, 0.2456, 0.6326], ["O", 0.7928, 0.0163, 0.4298], ["Si", 0.0255, 0.9566, 0.3389], ["Ho", 0.0122, 0.9102, 0.7653], ["O", 0.0243, 0.3149, 0.8107], ["O", 0.6719, 0.3771, 0.4787], ["O", 0.3514, 0.3012, 0.7355], ["O", 0.898, 0.5468, 0.6848], ["Si", 0.8287, 0.9912, 0.8056], ["O", 0.4262, 0.0926, 0.4935], ["O", 0.1286, 0.8178, 0.4555], ["O", 0.6984, 0.8382, 0.6411], ["O", 0.4122, 0.6357, 0.4051], ["Ho", 0.4316, 0.5765, 0.7336], ["Ho", 0.1036, 0.8951, 0.6185], ["O", 0.626, 0.5211, 0.4234], ["O", 0.699, 0.4485, 0.7955], ["O", 0.0248, 0.0203, 0.6186], ["Ho", 0.565, 0.9316, 0.2778], ["O", 0.7782, 0.9453, 0.5492], ["O", 0.4068, 0.3376, 0.6124], ["O", 0.7517, 0.722, 0.5731], ["O", 0.5424, 0.8416, 0.4688], ["O", 0.5501, 0.7664, 0.3091], ["Si", 0.2387, 0.8208, 0.4231], ["O", 0.4369, 0.8407, 0.6533], ["O", 0.5498, 0.7383, 0.5657], ["O", 0.5986, 0.087, 0.4389], ["O", 0.8636, 0.5845, 0.3771], ["O", 0.8216, 0.3201, 0.3667], ["O", 0.0024, 0.0345, 0.3841], ["O", 0.2316, 0.407, 0.2977], ["Ho", 0.3486, 0.3415, 0.8146], ["O", 0.1969, 0.2599, 0.553], ["Si", 0.9127, 0.6715, 0.3268], ["Ho", 0.6858, 0.3903, 0.3895], ["O", 0.27, 0.5618, 0.6873], ["O", 0.8909, 0.0707, 0.2221], ["Si", 0.7598, 0.7911, 0.6849], ["O", 0.4395, 0.7483, 0.7454], ["O", 0.3233, 0.7, 0.5716], ["O", 0.9668, 0.7188, 0.5764], ["O", 0.6483, 0.7066, 0.7245], ["Si", 0.8238, 0.4274, 0.8124], ["O", 0.8201, 0.7067, 0.6654], ["O", 0.3748, 0.2565, 0.2987], ["O", 0.9705, 0.0902, 0.7751], ["Ho", 0.6803, 0.0187, 0.4992], ["O", 0.4851, 0.1846, 0.582], ["O", 0.2593, 0.4457, 0.7789], ["O", 0.7316, 0.3314, 0.8572], ["O", 0.9257, 0.4519, 0.5358], ["Ho", 0.9965, 0.1161, 0.6838], ["O", 0.1122, 0.542, 0.767], ["O", 0.3505, 0.9664, 0.4072], ["O", 0.5572, 0.1896, 0.7898], ["Si", 0.2893, 0.1579, 0.7178], ["Si", 0.9069, 0.0667, 0.2833], ["Si", 0.6021, 0.3102, 0.8284], ["O", 0.1374, 0.0787, 0.715], ["O", 0.3378, 0.1325, 0.664], ["O", 0.6635, 0.8598, 0.2233], ["O", 0.7096, 0.9809, 0.779], ["Si", 0.3484, 0.8207, 0.6053], ["O", 0.6869, 0.6846, 0.8816], ["O", 0.9112, 0.1665, 0.6183], ["O", 0.5035, 0.5325, 0.799], ["Si", 0.6973, 0.8154, 0.5798], ["O", 0.8462, 0.3611, 0.7665], ["O", 0.0686, 0.3433, 0.7125], ["O", 0.578, 0.3103, 0.6665], ["O", 0.7196, 0.1281, 0.678], ["O", 0.8179, 0.3258, 0.6237], ["Si", 0.0985, 0.6095, 0.817], ["Ho", 0.3795, 0.5913, 0.3241], ["O", 0.1692, 0.5839, 0.8627], ["Si", 0.1378, 0.6449, 0.327], ["Ho", 0.7008, 0.6489, 0.7976], ["O", 0.773, 0.0405, 0.3064], ["O", 0.3819, 0.6062, 0.4954], ["Si", 0.2155, 0.8784, 0.8389], ["O", 0.7912, 0.6169, 0.4996], ["O", 0.219, 0.3157, 0.4269], ["O", 0.6078, 0.3997, 0.3223], ["O", 0.0115, 0.1291, 0.4704], ["O", 0.9802, 0.813, 0.3576], ["Si", 0.4043, 0.6351, 0.5557], ["Ho", 0.7461, 0.3333, 0.6982], ["O", 0.8771, 0.693, 0.7592], ["O", 0.2008, 0.3306, 0.6452], ["Ho", 0.589, 0.9303, 0.7142], ["Ho", 0.0008, 0.1146, 0.559], ["Si", 0.8172, 0.6403, 0.5619], ["Ho", 0.9718, 0.5405, 0.6076], ["Si", 0.4817, 0.4034, 0.3119], ["Si", 0.1174, 0.4098, 0.7682], ["O", 0.1745, 0.0394, 0.3286], ["O", 0.0835, 0.4616, 0.6237], ["O", 0.0696, 0.5023, 0.3518], ["O", 0.053, 0.8053, 0.6973], ["Ho", 0.2845, 0.7486, 0.7129], ["Ho", 0.731, 0.1152, 0.375], ["Si", 0.965, 0.397, 0.3871], ["O", 0.031, 0.1862, 0.3023], ["O", 0.6921, 0.1215, 0.5742], ["O", 0.7628, 0.5004, 0.5837], ["Si", 0.3813, 0.0535, 0.5513], ["O", 0.9, 0.8773, 0.4587], ["O", 0.4087, 0.4258, 0.3604], ["O", 0.365, 0.976, 0.8317], ["O", 0.2136, 0.7858, 0.6312], ["Si", 0.0826, 0.2759, 0.4487], ["O", 0.4106, 0.9419, 0.5675], ["Ho", 0.6706, 0.7142, 0.2697], ["Si", 0.4162, 0.7208, 0.4529], ["O", 0.4433, 0.9693, 0.7394], ["Si", 0.427, 0.0555, 0.7802], ["O", 0.8117, 0.6699, 0.2897], ["O", 0.5074, 0.5266, 0.2778], ["O", 0.1177, 0.9237, 0.8302], ["O", 0.0004, 0.2856, 0.4011], ["O", 0.832, 0.8615, 0.8119], ["O", 0.2404, 0.0117, 0.5646], ["O", 0.1585, 0.2155, 0.8443], ["Ho", 0.9371, 0.7313, 0.4398], ["O", 0.3948, 0.9614, 0.2647], ["O", 0.1834, 0.7522, 0.3701], ["O", 0.0669, 0.3559, 0.494], ["O", 0.2014, 0.8137, 0.8941], ["Si", 0.9165, 0.0027, 0.435], ["Ho", 0.3954, 0.0889, 0.3258], ["O", 0.8702, 0.9205, 0.7084], ["Si", 0.6483, 0.4966, 0.4816], ["O", 0.9619, 0.4584, 0.4408], ["O", 0.4867, 0.2023, 0.3987], ["O", 0.5667, 0.065, 0.3319], ["O", 0.0246, 0.6573, 0.2992], ["O", 0.3011, 0.7493, 0.4513], ["O", 0.8908, 0.0864, 0.8554], ["O", 0.3183, 0.0839, 0.7617], ["Si", 0.7833, 0.1757, 0.6227], ["Si", 0.2896, 0.3531, 0.5942], ["O", 0.177, 0.7574, 0.7984], ["Si", 0.469, 0.0902, 0.4361], ["Si", 0.1583, 0.4324, 0.6639], ["O", 0.8163, 0.2388, 0.4921], ["Ho", 0.2075, 0.2467, 0.3409], ["Si", 0.9132, 0.6799, 0.702], ["O", 0.3533, 0.5037, 0.5839], ["H", 0.3226, 0.9056, 0.2449], ["H", 0.1536, 0.3853, 0.2813], ["H", 0.7411, 0.9264, 0.209], ["H", 0.9683, 0.1227, 0.2041], ["H", 0.1218, 0.7877, 0.9104], ["H", 0.2046, 0.651, 0.8871], ["H", 0.6108, 0.6599, 0.9007], ["H", 0.7474, 0.7702, 0.8913]]}, "definitions": "The barrier for holes is the channel's valence edge less the insulator's, and that for electrons is the insulator's conduction edge less the channel's. By our own rule, the glass's valence edge passes over one filled level for every 20 anions, which in oxides usually puts it 0.2 to 0.7 eV under the highest, and with nitrogen can put it further. Its conduction edge passes over up to as many empty levels that are spread over fewer than ten atoms.", "run_times": ["r²SCAN and HSE06 on the channel in our DFT code, 2 runs (3 to 12 atoms): 17 to 235 s each on 16 vCPUs (AMD EPYC, Intel Xeon).", "melt, quench and vibrations of the glass with PET-MAD, 6 runs (112 atoms): 2,403 to 2,603 s each on 4 vCPUs (AMD EPYC).", "r²SCAN relaxation of the glass in our DFT code, 6 runs (112 atoms): 119 to 552 s each on 16 vCPUs (AMD EPYC, Intel Xeon).", "levels of the glass in our DFT code, once with HSE06 and twice with dielectric-dependent PBE0, 6 runs (112 atoms): 223 to 451 s each on 16 vCPUs (AMD EPYC, Intel Xeon).", "melt and quench of the film with PET-MAD, 16 runs (166 atoms): 2,408 to 3,387 s each on 4 vCPUs (AMD EPYC).", "relaxation of the sheet on the film with PET-MAD and D3, 16 runs (202 atoms): 438 to 1,472 s each on 4 vCPUs (AMD EPYC).", "r²SCAN+rVV10 relaxation of the stack in our DFT code, 16 runs (202 atoms): 120 to 511 s each on 16 vCPUs (AMD EPYC, Intel Xeon)."]}